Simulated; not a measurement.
{"formula": "Ca2Rh4CuAs3", "space_group": "P-4m2", "property": "plasma frequency and Fermi velocity", "method": {"name": "r²SCAN", "program": "The DFT code and BoltzTraP2 26.3.1", "known_error": "In our tests on 28 metals, its plasma frequencies missed the measured ones by 13% in the median and were mostly too high, most of all in the magnets Fe and FeSn, at 1.7 and 2.6 times the measured."}, "notes": ["BoltzTraP2 interpolated the bands from 126 irreducible k-points. The sums over the Fermi surface are at 300 K, without spin–orbit coupling. The plasma frequency is Drude's, unscreened. All electrons are taken to have one mean free path λ, which isn't calculated. Correlations that make electrons heavier are left out."], "values": {"plasma_frequency_eV": 3.45, "rms_fermi_velocity_1e5_m_per_s": 3.69, "resistivity_times_mean_free_path_1e-16_ohm_m2": 16.7, "lowest_plasma_frequency_eV": 3.18, "highest_plasma_frequency_eV": 3.58, "resistivity_times_mean_free_path_along_best_axis_1e-16_ohm_m2": 15.5, "resistivity_times_mean_free_path_along_worst_axis_1e-16_ohm_m2": 19.6}, "structure": {"cell": {"a": 4.151, "c": 10.086}, "sites": [["Ca", "2g", 0, 0.5, 0.2604], ["Rh", "1a", 0, 0, 0], ["Rh", "1b", 0.5, 0.5, 0], ["Rh", "2g", 0, 0.5, 0.6296], ["Cu", "1c", 0.5, 0.5, 0.5], ["As", "1d", 0, 0, 0.5], ["As", "2g", 0, 0.5, 0.864]], "relaxed_in": "r²SCAN", "starting_structure": "a calculated one from the Alexandria database"}, "ground_state": {"method": "r²SCAN", "program": "dft", "energy_above_hull_meV_per_atom": 35, "magnetic_order": "none"}, "notes_on_the_results": {"notes": ["The plasma frequency is 3.58 eV in the ab plane and 3.18 along c, with a root mean square of 3.45. On their own k-mesh, these sums have 0.58 states per eV and atom at the Fermi level.", "The resistivity times λ is 15.5 × 10⁻¹⁶ Ω m² in the ab plane and 19.6 along c, with a harmonic mean of 16.7."]}, "run_times": {"this_property": ["r²SCAN single point with band energies (10 atoms, 256 k-points, bands at 56 k-points): 27 s on 4 vCPUs (AMD EPYC).", "r²SCAN single point with band energies, 2 runs (10 atoms, 256 k-points): 17 s (bands at 126 k-points) and 26 s (bands at 320 k-points) on 16 vCPUs (AMD EPYC).", "BoltzTraP2, band interpolation and Boltzmann transport, 2 runs (10 atoms, 8 bands): 3 s (56 irreducible k-points) and 3 s (126 irreducible k-points) on 4 vCPUs (Intel Xeon).", "Together these used 14 vCPU-minutes."]}}